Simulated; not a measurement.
{"formula": "Hf2Cr3Si", "space_group": "P6_3/mmc", "property": "magnetic ordering temperature, exchange couplings and magnons", "method": {"name": "r²SCAN linear response, with a classical Monte Carlo", "program": "The DFT code and UppASD 6.0.2"}, "notes": ["The spins are turned slightly, with all the electrons free to relax, and the energy is mapped on E = −Σ J e·e over pairs of unit vectors, so a positive J favours parallel spins.", "The model leaves out anisotropy, which can hold a collinear order against a small gain.", "The Curie–Weiss temperature is much rougher than an ordering temperature, and can have the wrong sign where couplings compete.", "A coupling's neighbours are the number of such pairs that an atom of its first site has, on average.", "The values leave out spin–orbit coupling.", "The remaining notes are on the crystal's structure and ground state.", "r²SCAN puts the magnetic metals Cr, Fe and Co too low in energy beside many of their compounds, so one that has been made can seem unstable, most of all where that element is among its competing phases.", "r²SCAN can give a metal moments that are too large, or that the real one lacks, and can choose the wrong order."], "caution": "Some of these results are doubtful; see the notes after them.", "structure": {"cell": {"a": 5.03, "c": 8.219}, "sites": [["Hf", "4f", "1/3", "2/3", 0.0646], ["Cr", "6h", 0.8265, 0.653, 0.25], ["Si", "2a", 0, 0, 0]], "relaxed_in": "r²SCAN", "starting_structure": "a calculated one from the Materials Project"}, "values": {"neel_temperature_K": null, "mean_field_temperature_K": null, "curie_weiss_temperature_K": -950, "model_keeps_the_order": false, "magnon_bandwidth_meV": null, "mean_spins_with_what_they_induce_μB": {"Cr": 0.99}, "chief_couplings": [{"pair": "Cr–Cr", "distance_Å": 2.41, "neighbours": 2, "spins": "67% opposed", "J_meV": -74.0}, {"pair": "Cr–Cr", "distance_Å": 2.62, "neighbours": 1.33, "spins": "opposed", "J_meV": -62.5}, {"pair": "Cr–Cr", "distance_Å": 2.62, "neighbours": 0.667, "spins": "parallel", "J_meV": -29.7}, {"pair": "Cr–Cr", "distance_Å": 4.36, "neighbours": 2.67, "spins": "opposed", "J_meV": -9.1}, {"pair": "Cr–Cr", "distance_Å": 4.36, "neighbours": 1.33, "spins": "parallel", "J_meV": -4.3}, {"pair": "Cr–Cr", "distance_Å": 4.38, "neighbours": 2.67, "spins": "parallel", "J_meV": 2.3}, {"pair": "Cr–Cr", "distance_Å": 4.38, "neighbours": 1.33, "spins": "opposed", "J_meV": -0.7}, {"pair": "Cr–Cr", "distance_Å": 5.03, "neighbours": 6, "spins": "parallel", "J_meV": {"from": -5.4, "to": 3.6}}, {"pair": "Cr–Cr", "distance_Å": 5.1, "neighbours": 0.667, "spins": "opposed", "J_meV": -5.8}, {"pair": "Cr–Cr", "distance_Å": 5.1, "neighbours": 1.33, "spins": "opposed", "J_meV": -2.4}, {"pair": "Cr–Cr", "distance_Å": 5.6, "neighbours": 5.33, "spins": "parallel", "J_meV": 4.2}, {"pair": "Cr–Cr", "distance_Å": 5.6, "neighbours": 2.67, "spins": "opposed", "J_meV": 1.6}]}, "ground_state": {"method": "r²SCAN", "program": "dft", "energy_above_hull_meV_per_atom": 171, "magnetic_order": "antiferromagnetic"}, "notes_on_the_results": {"notes": ["The state that began with all its spins parallel has lost its moments, and lies 20 meV per spin above this order in r²SCAN, which is far less than parallel spins do in the model. So its spins don't follow the model, and none of these values can be relied on.", "In this calculation it is a metal.", "All of one atom's couplings add up to: Cr +161 meV. In such a sum each counts as positive where it favours this order. The model fades them out between 12 and 24 Å, and each sum is of the faded ones, though the chief couplings are given whole. Pairs that the crystal's symmetry relates have different couplings in this order, which no Heisenberg model on a rigid lattice would give. One cause may be that the order strains the cell, so that the pairs' lengths differ from those listed by up to 0.04 Å. The couplings are therefore averaged, and then add up to: Cr +97.4 meV. In the model, parallel spins lie 182 meV per spin above this order, with the structure held.", "Cooled in UppASD, the model ends in a spiral or canted state, 25 meV per spin below this order. That gain is 34.3% of the cooled state's energy. In that state the Cr–Cr pairs at 2.41 Å that are parallel in this order have a mean cosine of −0.50, and the Cr–Cr pairs at 2.62 Å that are parallel in this order have a mean cosine of −0.50. That is for the averaged couplings. With those that were calculated, a small turn lowers this order's energy markedly, so a canted state or another order may lie lower.", "In a classical Monte Carlo (UppASD) the cooled state orders at 212 K, against 574 K in mean field. Since that state isn't the collinear order that was calculated, neither of its temperatures is given as a value. Couplings from small turns may not hold so far from the calculated order, so they suggest only that turning some spins would lower it. Pairs with the small moments of Cr carry 93% of the couplings. Such moments change their size as they turn, which the model leaves out, so the temperatures are rough.", "The response is on a k-mesh of 500 points, with a smearing of 0.1 eV.", "A metal's distant couplings converge slowly. In our test on 142 metals of up to 16 atoms, by the force theorem, a k-mesh 1.5 times as fine, with the couplings faded out by 36 Å, changed the mean-field temperature by a median 1%. It changed those stiffnesses and magnon speeds that we would give as values by a median 3%, and one in ten by over 14%, and it reversed the order's stability against small turns in 9 of the metals.", "The remaining notes are on the crystal's structure and ground state.", "In its magnetic order, a distortion shifts atoms by up to 0.02 Å, which is averaged out in the structure that is given."]}, "run_times": {"this_property": ["r²SCAN single point (12 atoms, 108 k-points, spin-polarised, light settings): 16 s on 4 vCPUs (AMD EPYC).", "r²SCAN single point with exchange couplings (12 atoms, 500 k-points, spin-polarised): 13 min on 16 vCPUs (Intel Xeon).", "UppASD, classical Heisenberg Monte Carlo temperature scan with the model's ground state (6 spins and 5,788 couplings per cell, supercells of some thousands of spins): 8.0 min on 4 vCPUs (AMD EPYC).", "Together these used 3.9 vCPU-hours."]}}